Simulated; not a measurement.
{"formula": "TaNb4Cu4Si4", "space_group": "I4/m", "property": "electric field gradients and quadrupole couplings", "method": {"name": "r²SCAN", "program": "dft", "known_error": "In our tests on 74 crystals, 83 quadrupole couplings of various elements lay typically 10% from the measured ones, and within 25% four times in five, though small ones can be far off."}, "notes": ["The gradients are for atoms at rest. Vzz is the tensor's principal value of largest size. A coupling is the size of eQVzz/h, for the isotope's tabulated quadrupole moment Q (Stone, IAEA, INDC(NDS)-0833, 2021).", "Spin–orbit coupling is left out, which can move the gradients at and beside Ta. In our tests it moved some heavy elements' by next to nothing, and Bi's in Bi₂Se₃ by over half."], "caution": "Some of these results are doubtful; see the notes after them.", "structure": {"cell": {"a": 10.164, "c": 3.592}, "sites": [["Ta", "2a", 0, 0, 0], ["Nb", "8h", 0.3046, 0.3705, 0], ["Cu", "8h", 0.1036, 0.581, 0], ["Si", "8h", 0.0585, 0.2534, 0]], "relaxed_in": "r²SCAN", "starting_structure": "a calculated one, made by putting other elements into a structure from the Materials Project or the Crystallography Open Database and relaxing it with the learned potential PET-OMat"}, "values": {"sites": {"Ta": {"Vzz_1e21_V_per_m2": 6.07, "asymmetry": 0.0, "isotope": "181Ta", "quadrupole_coupling_size_MHz": 465, "highest_NQR_line_MHz": 99.7}, "Nb": {"Vzz_1e21_V_per_m2": -4.19, "asymmetry": 0.34, "isotope": "93Nb", "quadrupole_coupling_size_MHz": 32.4, "highest_NQR_line_MHz": 5.36}, "Cu": {"Vzz_1e21_V_per_m2": -1.25, "asymmetry": 0.01, "Vzz_axis": "at right angles to c", "isotope": "63Cu", "quadrupole_coupling_size_MHz": 6.66, "highest_NQR_line_MHz": 3.33}, "Si": {"Vzz_1e21_V_per_m2": 0.73, "asymmetry": 0.58}}}, "ground_state": {"method": "r²SCAN", "program": "dft", "energy_above_hull_meV_per_atom": 0, "magnetic_order": "none"}, "notes_on_the_results": {"notes": ["Among the atoms of Cu, Vzz lies along 2 different directions.", "By Löwdin's projections, Cu's d orbitals hold 9.69 electrons, and dxy + dx²−y² − (dxz + dyz)/2 − dz² is −0.03, with z along the axis of Vzz. These counts move charge from anions to cations, so they compare only between sites with like neighbours, and to about 0.03 electron. A positive imbalance makes Vzz more positive, but uneven p orbitals, which aren't counted, often outweigh it.", "At Ta, Nb and Si, a coarser mesh of k-points may change the gradient by up to a quarter, or by 0.04 × 10²¹ V/m² where it is small."]}, "run_times": {"this_property": ["r²SCAN single point with electric field gradients, 2 runs (13 atoms): 13 s (648 k-points) and 24 s (1,029 k-points) on 16 vCPUs (AMD EPYC).", "r²SCAN single point (13 atoms, 648 k-points): 15 s on 16 vCPUs (AMD EPYC).", "Together these used 14 vCPU-minutes."]}}